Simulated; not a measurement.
{"formula": "MgCdTe2", "space_group": "I-42d", "property": "point defect", "of": {"defect": "interstitial H"}, "method": {"name": "r²SCAN+rVV10 supercell at one k-point, searched from several starting structures in PBEsol, corrected for its size, and set against HSE06's band edges", "program": "VASP 6.6.1, with our DFT code for the band edges and the permittivity, and pydefect 0.10.1 for the correction", "known_error": "Hydrogen's levels were 0.07 eV from measured ones on average in eight semiconductors; formation energies were 0.5 eV off for Schottky and Frenkel pairs, nearly all in halides, and a like calculation of neutral oxygen vacancies was 0.8 eV off."}, "notes": ["Charges from +1 to −1 were calculated, in a supercell of 48 atoms whose images lie 12.1 Å apart. There, at one mean-value k-point, away from Γ, VASP relaxed ten defect structures with PBEsol, and then, with r²SCAN+rVV10, the best at each charge that the defect held. A relaxation stops, often at its first step in the second functional, once it is predicted to gain under 4 meV more in the first or 8 meV in the second, and that gain is counted. One that runs out of steps may have up to 50 meV left. The size correction (after Kumagai and Oba) uses a static permittivity of 8.6 to 8.7 by axis.", "H₂ is taken as no richer than at 1000 K and 1 bar, and all else is at 0 K.", "Only its likeliest places were calculated, so a lower one may have been missed. Only the nearest neighbours are listed, so longer bonds may be left out. HSE06 often makes so wide a gap too narrow, by a few tenths of an eV or, in the widest, by over 2 eV, so levels may lie further from one edge or both than is given, and one just inside the true gap may be missed. The edges' error also passes into the formation energies of charged states, and of those with a shallow or localised carrier.", "The remaining notes are on the crystal's structure and ground state.", "The gap in r²SCAN+rVV10 is typically 20 to 30% too narrow, by our tests.", "With spin–orbit coupling a gap in r²SCAN+rVV10 is usually too narrow, so it needn't be nearer the real one than the gap without."], "structure": {"cell": {"a": 6.471, "c": 12.977}, "sites": [["Mg", "4a", 0, 0, 0], ["Cd", "4b", 0, 0, 0.5], ["Te", "8d", 0.2441, 0.25, 0.125]], "relaxed_in": "r²SCAN+rVV10", "starting_structure": "a calculated one from the Materials Project"}, "values": {"host_band_gap_eV": 2.45, "stable_charges": [1, -1], "transition_levels": [{"charges": "+1/-1", "above_valence_band_eV": 1.19, "below_conduction_band_eV": 1.26}], "formation_energy_with_fermi_level_at_valence_band_top_eV": {"+1": 0.95, "-1": 3.34}, "formation_energy_with_fermi_level_in_mid_gap_eV": 2.11, "growth_for_these_energies": {"favours_the_defect": "most", "chemical_potentials_from_elements_at_0_K_eV": {"H": -0.71}, "in_equilibrium_with": ["H₂ gas at 1000 K and 1 bar"]}}, "ground_state": {"method": "r²SCAN+rVV10", "program": "our DFT code", "energy_above_hull_meV_per_atom": 3, "magnetic_order": "none"}, "notes_on_the_results": {"notes": ["Aligned by the mean electrostatic potential, HSE06's valence-band top lies 0.25 eV below r²SCAN+rVV10's, and its conduction-band bottom 0.09 eV above r²SCAN+rVV10's, whose gap is 2.11 eV with the supercell's settings. These values leave out spin–orbit coupling, which narrows the ground state's gap by 0.26 eV. Unless it is said below, a deep level stays put while those edges move, so its depth changes by that edge's shift.", "The level (+1/−1) takes more than one electron at once (negative U), and there the charge 0 lies 0.24 eV higher with its hole self-trapped (and its self-interaction taken out).", "At a charge of +1, it has 1 Te at 1.68 Å. At a charge of −1, it has 2 Mg at 1.91 Å, and 2 Mg atoms have moved 0.7 Å towards it.", "The following capture's numbers are only for information, and aren't settled, since one of its two states is never stable. At a charge of 0 the defect can capture an electron from the conduction-band bottom, which frees 1.50 eV. The atoms then move, by 5.6 amu^½ Å in mass-weighted distance, and give 1.03 eV to phonons, so the emission peaks at 0.46 eV. Of that relaxation, 0.10 eV is the correction for the cell's size, mostly for the ions' polarisation beyond it. The motion and its forces are only those within the cell. By the forces that set off that motion, the phonons' mean energy is 55 meV, and so the Huang–Rhys factor is 19. That makes the band 0.56 eV wide at half its height in the cold, and 0.63 eV at 300 K. The two states' parabolas cross 0.05 eV up, which is the classical barrier to capture without light. Any error in HSE06's gap passes into these energies. This capture is at the level (0/−1), 0.95 eV above the valence-band top and 1.50 eV below the conduction-band bottom. That isn't among the levels above, since the state at a charge of 0 misses being stable by 0.24 eV where it comes nearest. In that state the hole traps itself. 34% of its orbital is on one Te, with 32% on one H nearby. The Te's 2 bonds to Mg, of 2.78 Å, lengthen by between 0.03 and 0.05 Å, and its 2 bonds to Cd, of 2.79 Å, lengthen by 0.06 Å. At one H, the angle between its two bonds opens from 119° to 150°. Of the atoms that hold it, one H and one Te close from 3.21 to 2.49 Å.", "With the Fermi level at the valence-band top, the formation energy is 2.38 eV at a charge of 0. By these runs that charge is never stable."]}, "run_times": {"this_property": ["Our DFT code, r²SCAN single point, 2 runs (8 atoms): 8 s (32 k-points) and 11 s (147 k-points) on 4 vCPUs (AMD EPYC).", "Our DFT code, r²SCAN single point with band energies, 3 runs (8 atoms): from 6 s (32 k-points, bands at 3 k-points) to 11 s (32 k-points, bands at 39 k-points) on 4 vCPUs (AMD EPYC), summing to 27 s.", "Our DFT code, HSE06 single point (8 atoms, 32 k-points): 25 s on 16 vCPUs (AMD EPYC).", "Our DFT code, r²SCAN DFPT Γ-point phonons, permittivity and Born charges with their ground state (8 atoms, 75 k-points, further k-points of its own for the field's response): 50 s on 16 vCPUs (AMD EPYC).", "pydefect, finite-size charge corrections, 17 runs: 2 to 3 s each on 4 vCPUs, summing to 35 s.", "Its runs, timed or not, include those on the perfect crystal, and any on an element, but not those behind its hull of competing phases."]}}